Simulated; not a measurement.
{"formula": "Er(ClO4)3·H2O", "space_group": "P-1", "property": "Bader charges", "method": {"name": "r²SCAN, with Bader's analysis of the density", "program": "our DFT code", "known_error": "In our tests on ten compounds of lanthanides with 4f in the core, our DFT code's charge on the lanthanide was 0.03 to 0.08 e higher than VASP's, and no other element's differed by more."}, "notes": ["Sites are numbered by element in the order of the structure's list, and are given only where an element's atoms differ by 0.05 e or more.", "A Bader charge is not an oxidation state: in a salt it's usually smaller, and in an alloy it also counts how the atoms share the space.", "Our own script averages the atoms' charges, and gives any maximum of the density on a bond between two like atoms of a non-metal or metalloid to those atoms.", "The remaining notes are on the crystal's structure and ground state.", "Er is calculated as trivalent, with its 4f electrons held in the core, so their moment and levels are left out. Its PAW file is pslibrary's, regenerated with an added f projector that was set by agreement with VASP.", "The gap in r²SCAN is usually too narrow, but the 4f levels that are left out, above all Pr's and Tb's, can really lie inside a wide gap, and make the real one narrower still."], "values": {"mean_charges_e": {"Er": 2.39, "H": 0.65, "Cl": 3.46, "O": -1.08}, "charges_of_unlike_sites_e": {"O1": -1.1, "O2": -1.04, "O3": -1.1, "O4": -1.08, "O5": -1.05, "O6": -1.24, "O7": -1.08, "O8": -1.08, "O9": -1.09, "O10": -1.05, "O11": -1.05, "O12": -1.06, "O13": -1.07}, "mean_basin_volumes_Å3": {"Er": 12.3, "H": 2.1, "Cl": 5.1, "O": 15.4}}, "structure": {"cell": {"a": 6.668, "b": 8.047, "c": 9.441, "alpha": 76.76, "beta": 75.51, "gamma": 78.6}, "sites": [["Er", "2i", 0.1408, 0.1816, 0.1864], ["H", "2i", 0.1988, 0.4762, 0.301], ["H", "2i", 0.3321, 0.3135, 0.3772], ["Cl", "2i", 0.2086, 0.4114, 0.8044], ["Cl", "2i", 0.2793, 0.8336, 0.4866], ["Cl", "2i", 0.2953, 0.8208, 0.985], ["O", "2i", 0.0636, 0.5596, 0.8542], ["O", "2i", 0.1074, 0.3272, 0.7311], ["O", "2i", 0.1101, 0.8771, 0.9221], ["O", "2i", 0.1686, 0.8567, 0.6375], ["O", "2i", 0.201, 0.7057, 0.4433], ["O", "2i", 0.23, 0.3518, 0.3145], ["O", "2i", 0.2561, 0.2932, 0.9402], ["O", "2i", 0.2743, 0.9199, 0.1007], ["O", "2i", 0.2387, 1.0012, 0.3885], ["O", "2i", 0.3167, 0.6423, 0.0469], ["O", "2i", 0.397, 0.4668, 0.7154], ["O", "2i", 0.4984, 0.7965, 0.4825], ["O", "2i", 0.4739, 0.8631, 0.8667]], "relaxed_in": "r²SCAN", "starting_structure": "a calculated one from the Materials Project"}, "ground_state": {"method": "r²SCAN", "program": "our DFT code", "energy_above_hull_meV_per_atom": 96, "magnetic_order_without_4f_moments": "none"}, "run_times": {"this_property": ["Our DFT code, r²SCAN single point with Bader charges (38 atoms, 96 k-points): 43 s on 16 vCPUs (AMD EPYC)."]}}